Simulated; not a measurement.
{"material": "LaPdSb", "space_group": "P6_3/mmc (194)", "method": "Plane-wave PAW DFT in our DFT code, on a perfect, fully ordered crystal, which may really be disordered, or stable only at another pressure or temperature. The main method, r²SCAN, relaxed it at 0 K within its space group, and searched its primitive cell for a lower electronic or magnetic state. Its Fermi surface is in r²SCAN, PBEsol, LAK (the meta-GGA of Lebeda, Aschebrock and Kümmel), HSE06 and r²SCAN with spin–orbit coupling, all from that structure and any moments, with no further search. Spin–orbit coupling is left out unless it's named. The interpolated bands were cut into sheets at a row of energies, for a thermal mean at 295 K, and Chambers's formula was summed over the electrons' semiclassical orbits on them, without magnetic breakdown. Except in any section on phonons, the scattering isn't calculated. Every state is assumed to have either the same mean free path λ or the same relaxation time, whose size then cancels from the weak-field Hall coefficient. The Hall tensors for assumed scattering in r²SCAN, PBEsol, LAK, HSE06 and r²SCAN with spin–orbit coupling, at 295 K, and any bands' parts of them, come instead from further runs, in which our own code summed the weak-field limit of Chambers's formula over the sheets' triangles, with no orbits. Those sheets were cut at the usual accuracy. In HSE06 that sum took a denser row of energies, since its terms change sharply with energy.", "definitions": "The Hall tensor R is that of E = (R B) × J, and is negative for electrons. Its mean is a third of its trace. The Hall density is 1/|eR|, from that mean, and counts the carriers only for a single round pocket. ρλ is the resistivity times an equal path, and its mean is that of the mean conductivity. The Hall mobility is the size of the mean R over the mean resistivity, so in an anisotropic metal it mixes directions. It's left out where the anisotropy is extreme, or puts it above the mobility for every choice of axes. The ballistic conductance is per area of the named plane. x lies along a, y in the plane of a and b, and z at right angles to both.", "tests": "Our tests, as shares of a Hall tensor's largest component (or of 0.5e-10 m³/C, if that is more), for assumed scattering: in the main method, finer meshes and sheets moved about 4,000 metals' tensors at 0 K by a median 0.3%, about one in 100 by over 10%, and the worst by 56%. Our own sum over the triangles stands in for the orbits where the usual sheets failed, where ρλ differs over tenfold between directions, or where the tensors at 0 and 295 K lie very far apart. In PBEsol, VASP with BoltzTraP2 repeated 131 cells of up to 8 atoms within a median 2.5% for equal paths and 5% for equal times, though a tenth were over about 20% off, and the worst 73%. The finer settings moved the mean transverse magnetoresistance at 100 T nm by a median 0.3% of itself and up to 20%, where it's over 0.001%. HSE06's k-mesh is twice as coarse as the others', and neither it nor the phonons' meshes were tested.", "lab_check": "Our Hall coefficients missed their lab check, which was fixed beforehand for equal paths. In 15 nonmagnetic compounds at room temperature, two of them silicides and none an aluminide, the main method's differed from the measured ones by a median 59%, with one sign wrong, and 5 of 14 elements' signs were wrong too. For equal times the compounds' differed by 57%, with no sign wrong. With the phonons' own scattering they differed by 39%, with no sign wrong, in the 14 that gave a value. Most of the measurements are of films or were read off figures, and three doubtful ones were left out. Other studies of three of our worst misses, which we looked for only afterwards, differ from those used by up to tenfold and lie nearer to ours, so these figures may overstate our errors up to twofold.", "series": ["Crystals in P6_3/mmc with 2 La, 2 Pd and 2 X in the primitive cell: Hall coefficients"], "doubts": ["Dispersion may matter to its structure, and was left out, so any weakly bound layers or chains may lie too far apart.", "Some of these results are doubtful; see the notes after them."], "with_the_phonons'_scattering": "Its phonons weren't calculated, so its stability is unchecked too.", "Hall_coefficient_at_295_K_for_assumed_scattering_1e-10_m3_C": {"r²SCAN": {"equal_relaxation_times": {"field along a": 227.0, "field along c": 253.0, "mean": 235.0}}, "PBEsol": {"equal_mean_free_paths": {"field along a": -7.84, "field along c": 7.42, "mean": -2.75}, "equal_relaxation_times": {"field along a": 121.0, "field along c": 146.0, "mean": 129.0}}, "LAK": {"equal_mean_free_paths": {"field along a": 7.39, "field along c": 10.4, "mean": 8.4}, "equal_relaxation_times": {"field along a": 212.0, "field along c": 196.0, "mean": 207.0}}, "HSE06": {"equal_mean_free_paths": {"field along a": 10.7, "field along c": 4.93, "mean": 8.76}, "equal_relaxation_times": {"field along a": 266.0, "field along c": 277.0, "mean": 269.0}}, "r²SCAN with spin–orbit coupling": {"equal_mean_free_paths": {"field along a": 24.5, "field along c": 1.03, "mean": 16.6}, "equal_relaxation_times": {"field along a": 229.0, "field along c": 247.0, "mean": 235.0}}}, "its_mean_for_equal_paths": {"sign": "The methods disagree on its sign.", "range_across_methods_1e-10_m3_C": 19.4, "as_percent_of_their_mean_size": 200.0, "equal_times_give_the_opposite_sign_in": ["PBEsol"]}, "from_that_mean": {"r²SCAN": {"sign": "as of holes", "Hall_density_1e22_per_cm3": 0.487, "Hall_density_per_atom": 0.125, "Hall_mobility_for_each_nm_of_path_cm2_V_s": 0.854}, "LAK": {"sign": "as of holes", "Hall_density_1e22_per_cm3": 0.743, "Hall_density_per_atom": 0.19, "Hall_mobility_for_each_nm_of_path_cm2_V_s": 0.619}, "HSE06": {"sign": "as of holes", "Hall_density_1e22_per_cm3": 0.712, "Hall_density_per_atom": 0.182, "Hall_mobility_for_each_nm_of_path_cm2_V_s": 0.56}, "r²SCAN with spin–orbit coupling": {"sign": "as of holes", "Hall_density_1e22_per_cm3": 0.375, "Hall_density_per_atom": 0.0959, "Hall_mobility_for_each_nm_of_path_cm2_V_s": 1.12}}, "by_band_in_r²SCAN_for_equal_paths": {"about": "The bands near the Fermi level, upwards in energy, but for those with next to no part. Two that a screw axis sticks together on a face of the zone count as one.", "bands": [{"percent_of_the_conductivity": 51.3, "part_of_the_mean_Hall_coefficient_1e-10_m3_C": 89.1}, {"percent_of_the_conductivity": 48.7, "part_of_the_mean_Hall_coefficient_1e-10_m3_C": -76.3}]}, "magnetoresistance": {"about": "The rise of the resistivity in a field, in % and to no finer than 0.001, for equal paths. It depends only on the field times the path. A mean is over fields and currents along x, y and z. These values have no lab check.", "transverse_mean": {"r²SCAN": {"100 T nm": 2.7, "1000 T nm": 110.0}, "PBEsol": {"100 T nm": 2.5, "1000 T nm": 93.0}, "LAK": {"100 T nm": 2.3, "1000 T nm": 100.0}, "HSE06": {"100 T nm": 2.8, "1000 T nm": 120.0}, "r²SCAN with spin–orbit coupling": {"100 T nm": 3.1, "1000 T nm": 110.0}}, "longitudinal_mean": {"r²SCAN": {"100 T nm": 0.37, "1000 T nm": 4.3}, "PBEsol": {"100 T nm": 0.49, "1000 T nm": 6.6}, "LAK": {"100 T nm": 0.47, "1000 T nm": 7.7}, "HSE06": {"100 T nm": 0.52, "1000 T nm": 5.6}, "r²SCAN with spin–orbit coupling": {"100 T nm": 0.21, "1000 T nm": 3.1}}, "in_r²SCAN_at_100_T_nm": {"field along x": {"current along x": 0.27, "current along y": 1.1, "current along z": 2.3}, "field along y": {"current along x": 1.1, "current along y": 0.28, "current along z": 2.3}, "field along z": {"current along x": 4.7, "current along y": 4.7, "current along z": 0.55}}}, "Fermi_surface": {"r²SCAN": {"rho_lambda_1e-16_ohm_m2": {"along a": 118.0, "along c": 330.0, "mean": 150.0}, "mean_speed_1e5_m_s": 3.85, "ballistic_conductance_1e15_S_m2": {"(0001)": 0.0295, "(10-10)": 0.0577, "(11-20)": 0.0578, "(10-11)": 0.0539}}, "PBEsol": {"rho_lambda_1e-16_ohm_m2": {"along a": 85.8, "along c": 191.0, "mean": 105.0}, "mean_speed_1e5_m_s": 3.33, "ballistic_conductance_1e15_S_m2": {"(0001)": 0.0468, "(10-10)": 0.0805, "(11-20)": 0.0807, "(10-11)": 0.0758}}, "LAK": {"rho_lambda_1e-16_ohm_m2": {"along a": 103.0, "along c": 383.0, "mean": 136.0}, "mean_speed_1e5_m_s": 3.88, "ballistic_conductance_1e15_S_m2": {"(0001)": 0.0279, "(10-10)": 0.065, "(11-20)": 0.0659, "(10-11)": 0.06}}, "HSE06": {"rho_lambda_1e-16_ohm_m2": {"along a": 123.0, "along c": 349.0, "mean": 157.0}, "mean_speed_1e5_m_s": 4.75, "ballistic_conductance_1e15_S_m2": {"(0001)": 0.0287, "(10-10)": 0.0555, "(11-20)": 0.0558, "(10-11)": 0.0516}}, "r²SCAN with spin–orbit coupling": {"rho_lambda_1e-16_ohm_m2": {"along a": 116.0, "along c": 343.0, "mean": 149.0}, "mean_speed_1e5_m_s": 3.82, "ballistic_conductance_1e15_S_m2": {"(0001)": 0.0292, "(10-10)": 0.0584, "(11-20)": 0.0584, "(10-11)": 0.0543}}}, "at_0_K": {"Hall_coefficient_1e-10_m3_C": {"r²SCAN": {"equal_mean_free_paths": {"field along a": -87.8, "field along c": -118.0, "mean": -97.9}, "equal_relaxation_times": {"field along a": 301.0, "field along c": 281.0, "mean": 294.0}}, "PBEsol": {"equal_mean_free_paths": {"field along a": -82.4, "field along c": -47.0, "mean": -70.6}, "equal_relaxation_times": {"field along a": 155.0, "field along c": 148.0, "mean": 153.0}}, "LAK": {"equal_mean_free_paths": {"field along a": -70.8, "field along c": -18.1, "mean": -53.2}, "equal_relaxation_times": {"field along a": 221.0, "field along c": 176.0, "mean": 206.0}}, "HSE06": {"equal_mean_free_paths": {"field along a": -141.0, "field along c": -81.9, "mean": -122.0}, "equal_relaxation_times": {"field along a": 300.0, "field along c": 289.0, "mean": 296.0}}, "r²SCAN with spin–orbit coupling": {"equal_mean_free_paths": {"field along a": -38.5, "field along c": -95.2, "mean": -57.4}, "equal_relaxation_times": {"field along a": 293.0, "field along c": 273.0, "mean": 286.0}}}, "largest_change_of_a_component_with_finer_meshes_and_sheets_in_r²SCAN": {"equal_mean_free_paths": {"1e-10_m3_C": 0.27, "percent_of_the_largest_component": 0.2}, "equal_relaxation_times": {"1e-10_m3_C": 0.55, "percent_of_the_largest_component": 0.2}}}, "copper_calculated_likewise": {"Hall_coefficient_at_295_K_1e-10_m3_C": {"with_the_phonons'_scattering": {"r²SCAN": -0.399, "PBEsol": -0.389, "RPBE": -0.477}, "equal_mean_free_paths": {"r²SCAN": -0.357, "PBEsol": -0.358, "LAK": -0.35, "HSE06": -0.375}, "equal_relaxation_times": {"r²SCAN": -0.452, "PBEsol": -0.453, "LAK": -0.444, "HSE06": -0.472}}, "transverse_magnetoresistance_at_100_T_nm_percent": {"r²SCAN": 0.027, "PBEsol": 0.027, "LAK": 0.027, "HSE06": 0.028}}, "structure_in_r²SCAN": {"conventional_cell": {"lengths_A": [4.6248, 4.6248, 8.2851], "angles_deg": [90.0, 90.0, 120.0]}, "primitive_vectors_A": [[4.6248, 0.0, 0.0], [-2.3124, 4.0052, 0.0], [0.0, 0.0, 8.2851]], "fractional_sites": [["La", 0.0, 0.0, 0.0], ["La", 0.0, 0.0, 0.5], ["Pd", 0.3333, 0.6667, 0.25], ["Pd", 0.6667, 0.3333, 0.75], ["Sb", 0.3333, 0.6667, 0.75], ["Sb", 0.6667, 0.3333, 0.25]]}, "notes_on_the_results": {"doubts": ["In r²SCAN and HSE06 its Fermi surface is small, so a slight shift of its bands or slight doping could change these values greatly.", "In r²SCAN its bands' parts of the mean Hall coefficient for equal paths nearly cancel, so unequal scattering could change even its sign.", "In r²SCAN its ρλ differs 2.8-fold between directions, so a polycrystal's Hall coefficient can lie far from this mean.", "In r²SCAN, PBEsol and LAK the Hall tensor's terms change sharply with energy, which our row of energies may not resolve, so at 295 K it may be 10% off or more."]}, "run_times": ["r²SCAN relaxation of the crystal, with a search for lower electronic states, in our DFT code (6 atoms): 47 s on 32 vCPUs (AMD EPYC).", "r²SCAN Fermi sheets at 295 K, with their orbits in a magnetic field, in our DFT code (6 atoms): 112 s on 16 vCPUs (Intel Xeon).", "r²SCAN Fermi sheets at 0 K, with their orbits in a magnetic field, in our DFT code, 2 runs (6 atoms): 17 to 26 s each on 16 vCPUs (AMD EPYC, AMD EPYC 9755).", "PBEsol Fermi sheets at 295 K, with their orbits in a magnetic field, in our DFT code (6 atoms): 138 s on 16 vCPUs (Intel Xeon).", "PBEsol Fermi sheets at 0 K, with their orbits in a magnetic field, in our DFT code (6 atoms): 11 s on 16 vCPUs (Intel Xeon).", "LAK Fermi sheets at 295 K, with their orbits in a magnetic field, in our DFT code (6 atoms): 104 s on 16 vCPUs (Intel Xeon).", "LAK Fermi sheets at 0 K, with their orbits in a magnetic field, in our DFT code (6 atoms): 19 s on 16 vCPUs (AMD EPYC).", "HSE06 Fermi sheets at 295 K, with their orbits in a magnetic field, in our DFT code (6 atoms): 82 s on 16 vCPUs (AMD EPYC).", "HSE06 Fermi sheets at 0 K, with their orbits in a magnetic field, in our DFT code (6 atoms): 63 s on 16 vCPUs (Intel Xeon).", "r²SCAN with spin–orbit coupling Fermi sheets at 295 K, with their orbits in a magnetic field, in our DFT code (6 atoms): 127 s on 16 vCPUs (Intel Xeon).", "r²SCAN with spin–orbit coupling Fermi sheets at 0 K, with their orbits in a magnetic field, in our DFT code (6 atoms): 73 s on 16 vCPUs (Intel Xeon).", "r²SCAN Fermi sheets at 295 K, for the sum over their triangles, in our DFT code (6 atoms): 140 s on 16 vCPUs (Intel Xeon).", "PBEsol Fermi sheets at 295 K, for the sum over their triangles, in our DFT code (6 atoms): 66 s on 16 vCPUs (AMD EPYC).", "LAK Fermi sheets at 295 K, for the sum over their triangles, in our DFT code (6 atoms): 78 s on 16 vCPUs (AMD EPYC).", "HSE06 Fermi sheets at 295 K, for the sum over their triangles, in our DFT code, 2 runs (6 atoms): 108 to 892 s each on 16 vCPUs (AMD EPYC, Intel Xeon).", "r²SCAN with spin–orbit coupling Fermi sheets at 295 K, for the sum over their triangles, in our DFT code (6 atoms): 255 s on 16 vCPUs (AMD EPYC)."]}